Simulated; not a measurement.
{"formula": "RhSbP", "space_group": "P2_1/c", "property": "point defect", "of": {"defect": "P vacancy"}, "method": {"name": "DD-RSH-CAM supercell at one k-point, with the atoms held where r²SCAN left them after a search in PBEsol, and corrected for its size", "program": "VASP 6.6.1, with our DFT code for the band gap and the permittivities, and pydefect 0.10.1 for the correction"}, "notes": ["Charges from +3 to −1 were calculated, in a supercell of 72 atoms whose images lie 11.5 Å apart. There, at one mean-value k-point, away from Γ, VASP relaxed eight defect structures with PBEsol, and then, with r²SCAN, the best at each charge that the defect held. A relaxation stops, often at its first step in the second functional, once it is predicted to gain under 4 meV more in the first or 8 meV in the second, and that gain is counted. One that runs out of steps may have up to 50 meV left. The size correction (after Kumagai and Oba) uses a static permittivity of 30 to 32 by axis.", "This method can miss carriers that trap themselves on low-spin Co in its oxides, so it may miss one on Rh here, and a shallow level may in truth be deep.", "A shallow level's depth isn't the hybrid's own, since the model takes its mass and permittivity from the study in r²SCAN."], "caution": "Some of these results are doubtful; see the notes after them.", "structure": {"cell": {"a": 6.239, "b": 6.199, "c": 6.256, "beta": 113.52}, "sites": [["Rh", "4e", 0.2058, 0.0158, 0.2032], ["Sb", "4e", 0.3421, 0.6237, 0.1402], ["P", "4e", 0.1488, 0.1364, 0.8273]], "relaxed_in": "r²SCAN", "starting_structure": "a calculated one from the Alexandria database"}, "values": {"host_band_gap_eV": 0.46, "stable_charges": [0, -1], "transition_levels": [{"charges": "0/-1", "above_valence_band_eV": 0.0, "below_conduction_band_eV": 0.46, "kind": "shallow acceptor"}]}, "ground_state": {"method": "r²SCAN", "program": "our DFT code", "energy_above_hull_meV_per_atom": 0, "magnetic_order": "none"}, "notes_on_the_results": {"notes": ["VASP then ran DD-RSH-CAM on two of the defect's structures and on the perfect cell, with the atoms held. Those are the states that were stable in r²SCAN or might become so, and the hybrid hasn't tested any other charge. The valence-band top is the perfect cell's highest level, moved by r²SCAN's step from its k-point to the true top, and the gap of 0.5 eV is DD-RSH-CAM's by our DFT code. These values leave out spin–orbit coupling, which narrows the ground state's gap by 0.04 eV. DD-RSH-CAM's share of exact exchange falls from 100% at short range to 4% at long range, which is the inverse of the crystal's electronic permittivity, and is half way between at 0.3 Å. Where a band edge is made of d levels whose shell isn't full, DD-RSH-CAM's gap can be far too wide: by 1 to 3 eV in the monoxides from MnO to NiO (Liu et al., 2020, J. Phys.: Condens. Matter 32, 015502). In our tests it is 0.7 eV too wide in TiO₂, whose shell is empty, and in LiCoO₂, whose cobalt has no moment, it is 6.5 eV where HSE06 gives 4.2.", "As the Fermi level rises through the gap, the defect's charge goes from 0 to −1. (0/−1) is shallow: no deeper state of its hole was found, and a hydrogen-like model with a calculated band mass of 0.33 free-electron masses binds it by under 0.01 eV. No positive state was found to be stable in the gap.", "Counting from the valence-band top, the study from r²SCAN's energies, in HSE06's gap of 0.7 eV, has (0/−1) shallow, under 0.01 eV from the valence-band top by a hydrogen-like model.", "At a charge of −1, its 3 nearest Rh (at first 2.35 Å away) move about 0.15 Å outwards, and its nearest Sb (at first 2.56 Å away) moves about 0.4 Å inwards.", "In DD-RSH-CAM some of the charge is in a band at a charge of 0, so that state is left out.", "These further numbers aren't settled. A state at a charge of 0 isn't counted, since some of the charge is in a band. If it is counted, then by DD-RSH-CAM's own states, at 0 and −1, (0/−1) lies 0.04 eV above the valence-band top. The energy of so spread a hole depends on the cell. At its one k-point, the perfect crystal's highest filled level lies 0.10 eV below the valence-band top, and the hole gains up to 0.08 eV by exchange with itself.", "The remaining notes are on the crystal's structure and ground state.", "Without spin–orbit coupling, a narrow gap in r²SCAN of a compound of Sb, Te, Hg or Tl can be too wide as well as too narrow."], "on_the_method": {"known_error": "This sort of defect wasn't checked systematically, but donors' levels deeper than 0.1 eV were 0.4 eV from measured ones on average, and anion vacancies' 0.2 eV."}}, "run_times": {"this_property": ["Our DFT code, r²SCAN DFPT permittivity and Born charges with their ground state (12 atoms, 180 k-points, 900-point k-mesh for the density and further k-points of its own for the field's response): 2.2 min on 16 vCPUs (AMD EPYC).", "Our DFT code, RPA@r²SCAN dielectric matrix at one q-point with its ground state (12 atoms, 4 k-points, 926 empty bands, 150 eV screening cutoff): 27 s on 16 vCPUs (AMD EPYC).", "Our DFT code, DD-RSH-CAM single point (12 atoms, 72 k-points): 1.9 min on 16 vCPUs (AMD EPYC).", "Our DFT code, DD-RSH-CAM's screened stand-in single point with band energies (12 atoms, 72 k-points, bands at 8 k-points): 3.5 min on 16 vCPUs (AMD EPYC).", "Our DFT code, r²SCAN single point (12 atoms, 48 k-points): 12 s on 4 vCPUs (AMD EPYC).", "Our DFT code, HSE06 single point with band energies (12 atoms, 72 k-points, bands at 8 k-points): 3.5 min on 16 vCPUs (AMD EPYC).", "Our DFT code, r²SCAN single point with band energies (12 atoms, 96 k-points, bands at 4 k-points): 10 s on 4 vCPUs (AMD EPYC).", "Our DFT code, r²SCAN DFPT Γ-point phonons, permittivity and Born charges with their ground state (12 atoms, 180 k-points, 900-point k-mesh for the density and further k-points of its own for the field's response): 3.4 min on 16 vCPUs (AMD EPYC).", "pydefect, finite-size charge corrections, 8 runs: 2 to 3 s each on 4 vCPUs (AMD EPYC), summing to 18 s.", "Its runs, timed or not, include those on the perfect crystal, and the semilocal search for the defect's structures."]}}